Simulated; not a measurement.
{"formula": "YPd3AuB", "space_group": "P6/mmm", "property": "relaxed structure and formation energy", "method": {"name": "r²SCAN", "program": "dft", "known_error": "On alloys and other crystals with few anions or none in our tests, it missed measured formation enthalpies by 0.05 eV per atom and volumes by 1.5% on average. Its competing phases and elements may have used any of our builds. Put on one zero, their energies agreed within 0.13 meV per atom in nine of ten, but about one magnetic run in fifty ended in another state."}, "notes": ["A learned potential took the relaxation's first steps, and DFT finished it. No distortion of lower symmetry was looked for, except any that an order of spins or orbitals brings, so the crystal may be unstable against one.", "The values with spin–orbit coupling rest on a further run, with no atom moved. All the others leave it out.", "The hull is built from a list of measured and predicted phases of these elements, in the same method. Most of those were relaxed by a learned potential and then loosely by DFT, which in a few left the potential's cell as it was.", "In our tests the cohesive energies of 22 transition metals missed by 0.4 eV per atom on average, and a compound carries its elements' errors in proportion.", "The states at the Fermi level are averaged over about 0.1 eV.", "A label such as Y1 counts that element's sites, in the structure's order.", "Our list of phases has no other structure of this formula, so none was compared."], "values": {"formation_energy_eV_per_atom": -0.652, "energy_above_hull_meV_per_atom": 16, "cohesive_energy_eV_per_atom": 4.99, "band_gap_eV": 0.0, "states_at_fermi_level_per_eV_per_atom": 0.37, "unenhanced_sommerfeld_coefficient_mJ_per_K2_per_mol_of_atoms": 0.88, "density_g_per_cm3": 10.46, "volume_Å3_per_atom": 16.3, "magnetic_order": "none", "formation_energy_with_spin_orbit_eV_per_atom": -0.654, "band_gap_with_spin_orbit_eV": 0.0, "states_at_fermi_level_with_spin_orbit_per_eV_per_atom": 0.37, "dimensions_of_bonding": 3, "is_polar": false, "nearest_neighbours_Å": {"Pd–B": 2.15, "Pd–Au": 2.82, "Y–Pd": 3.09, "Y–Au": 3.15}, "neighbours": {"Y1": "6 Au at 3.15 Å, 12 Pd at 3.59 Å and 2 Y at 3.80 Å", "Y2": "12 Pd at 3.09 Å, 6 B at 3.15 Å and 2 Y at 3.80 Å", "Pd": "2 B at 2.15 Å (94° apart), 5 Pd (4 at 2.73 and 1 at 2.93 Å), 2 Au at 2.82 Å and 4 Y (2 at 3.09 and 2 at 3.59 Å)", "Au": "6 Pd at 2.82 Å, 3 Au at 3.15 Å and 3 Y at 3.15 Å", "B": "6 Pd at 2.15 Å and 3 Y at 3.15 Å"}, "lowest_mixture_of_other_formulas": [{"formula": "Y2Pd5Au", "space_group": "Pbam", "share_of_atoms": 0.428, "formation_energy_eV_per_atom": -0.907, "structure_is_from": "Alexandria"}, {"formula": "Pd2B", "space_group": "Pnnm", "share_of_atoms": 0.236, "formation_energy_eV_per_atom": -0.277, "structure_is_from": "the Materials Project"}, {"formula": "YPd2Au3", "space_group": "Imm2", "share_of_atoms": 0.226, "formation_energy_eV_per_atom": -0.63, "structure_is_by_analogy": true}, {"formula": "YB4", "space_group": "P4/mbm", "share_of_atoms": 0.11, "formation_energy_eV_per_atom": -0.66, "structure_is_from": "the Materials Project"}], "energy_above_that_mixture_meV_per_atom": 16}, "structure": {"cell": {"a": 5.452, "c": 7.6}, "sites": [["Y", "1a", 0, 0, 0], ["Y", "1b", 0, 0, 0.5], ["Pd", "6i", 0.5, 0, 0.3073], ["Au", "2c", "1/3", "2/3", 0], ["B", "2d", "1/3", "2/3", 0.5]], "relaxed_in": "r²SCAN", "before_relaxation": {"source": "a calculated one, made by putting other elements into a structure from the Materials Project or the Crystallography Open Database and relaxing it with the learned potential PET-OMat", "space_group": "P6/mmm", "cell": {"a": 5.494, "c": 7.643}, "sites": [["Y", "1a", 0, 0, 0], ["Y", "1b", 0, 0, 0.5], ["Pd", "6i", 0.5, 0, 0.3076], ["Au", "2c", "1/3", "2/3", 0], ["B", "2d", "1/3", "2/3", 0.5]]}}, "notes_on_the_results": {"notes": ["The formation energy is relative to hcp Y (ferromagnetic in r²SCAN, unlike the real metal; the moments lower that metal by about 40 meV per Y atom), fcc Pd (ferromagnetic in r²SCAN, unlike the real metal; the moments lower that metal by about 10 meV per Pd atom), fcc Au and α-rhombohedral B.", "No lower state came from starting with parallel or opposed spins."]}, "run_times": {"relaxation_and_ground_state": ["The learned potential PET-MAD, first guess at the structure, which DFT may not use (12 atoms): 18 s on 4 vCPUs (AMD EPYC).", "r²SCAN single point, 9 runs (12 atoms): from 8 s (240 k-points, light settings) to 17 s (245 k-points, spin-polarised, light settings) on 4 vCPUs, summing to 1.9 min.", "r²SCAN single point, 3 runs (24 atoms, spin-polarised, light settings): from 17 s (147 k-points) to 25 s (120 k-points) on 16 vCPUs (AMD EPYC), summing to 60 s.", "r²SCAN relaxation, 2 runs (12 atoms): 10 s (245 k-points, 5 steps) and 10 s (567 k-points, 4 steps) on 16 vCPUs (AMD EPYC).", "r²SCAN single point with band energies (12 atoms, 245 k-points, bands at 109 k-points): 11 s on 16 vCPUs (AMD EPYC).", "r²SCAN single point with density of states (12 atoms, 108 k-points, 864-point k-mesh for the density of states): 30 s on 4 vCPUs (Intel Xeon).", "r²SCAN+SOC single point with density of states (12 atoms, 108 k-points, 864-point k-mesh for the density of states): 21 s on 16 vCPUs (AMD EPYC).", "Together these used 41 vCPU-minutes."]}}